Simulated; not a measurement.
{"formula": "Zn4P6N12Te", "space_group": "I-43m", "property": "electronic permittivity and Born charges", "method": {"name": "HSE06 perturbation theory, with the ions held, on the structure from r²SCAN", "program": "dft", "known_error": "In our tests of HSE06 on 19 crystals without moments, the electronic permittivity was typically 2% from the measured one, and at worst 35% too low."}, "notes": ["The indices and the reflectance, at normal incidence, hold well below the gap and above the vibrations, and the polarisability is by Clausius and Mossotti's relation.", "Tensors have x along a and y in the plane of a and b, and a Born tensor is that of the atom at its site's listed position, with a row for each direction of the field.", "The structure's stability wasn't tested in HSE06.", "The values leave out spin–orbit coupling.", "The remaining notes are on the crystal's structure and ground state.", "The gap in r²SCAN is typically 20 to 30% too narrow, by our tests.", "With spin–orbit coupling a gap in r²SCAN is usually too narrow, so it needn't be nearer the real one than the gap without."], "structure": {"cell": {"a": 8.3}, "sites": [["Zn", "8c", 0.1804, 0.1804, 0.1804], ["P", "12d", 0.25, 0.5, 0], ["N", "24g", 0.1423, 0.1423, 0.4172], ["Te", "2a", 0, 0, 0]], "relaxed_in": "r²SCAN", "starting_structure": "a guess, made by putting other elements into another crystal's structure, and relaxing or resizing it with learned potentials"}, "values": {"electronic_permittivity": 4.27, "refractive_index": 2.07, "principal_refractive_indices": [2.066, 2.066, 2.066], "birefringence": 0.0, "reflectance_below_the_gap": 0.121, "electronic_polarisability_Å3_per_formula_unit": 35.6, "electronic_permittivity_tensor": [[4.27, 0, 0], [0, 4.27, 0], [0, 0, 4.27]], "born_charges_e": [{"site": "Zn", "mean": 2.1, "tensor": [[2.1, 0.14, 0.14], [0.14, 2.1, 0.14], [0.14, 0.14, 2.1]]}, {"site": "P", "mean": 3.98, "tensor": [[4.31, 0, 0], [0, 3.81, 0.13], [0, -0.13, 3.81]]}, {"site": "N", "mean": -2.6, "tensor": [[-2.67, 1.04, 0.11], [1.04, -2.67, 0.11], [0.09, 0.09, -2.46]]}, {"site": "Te", "mean": -1.07}]}, "ground_state": {"method": "r²SCAN", "program": "dft", "energy_above_hull_meV_per_atom": 0, "magnetic_order": "none"}, "run_times": {"this_property": ["HSE06 single point (23 atoms, 2×2×2 k-mesh): 9 s on 16 vCPUs (AMD EPYC).", "HSE06 DFPT permittivity and Born charges with their ground state (23 atoms, 2×2×2 k-mesh, further k-points of its own for the field's response): 40 s on 16 vCPUs (AMD EPYC).", "Together these used 13 vCPU-minutes."]}}